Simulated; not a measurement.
{"formula": "Ti2ZnB2", "space_group": "Cmmm", "property": "electric field gradients and quadrupole couplings", "method": {"name": "r²SCAN", "program": "dft", "known_error": "In our tests on 74 crystals, 83 quadrupole couplings of various elements lay typically 10% from the measured ones, and within 25% four times in five, though small ones can be far off."}, "notes": ["The gradients are for atoms at rest. Vzz is the tensor's principal value of largest size. A coupling is the size of eQVzz/h, for the isotope's tabulated quadrupole moment Q (Stone, IAEA, INDC(NDS)-0833, 2021)."], "caution": "Some of these results are doubtful; see the notes after them.", "values": {"sites": {"Ti": {"Vzz_1e21_V_per_m2": -1.53, "asymmetry": 0.82, "isotope": "49Ti", "quadrupole_coupling_size_MHz": 9.12, "highest_NQR_line_MHz": 1.81}, "Zn": {"Vzz_1e21_V_per_m2": 0.37, "asymmetry": 0.06, "isotope": "67Zn", "quadrupole_coupling_size_MHz": 1.08, "highest_NQR_line_MHz": 0.325}, "B": {"Vzz_1e21_V_per_m2": 0.46, "asymmetry": 0.47, "Vzz_axis": "along b", "isotope": "11B", "quadrupole_coupling_size_MHz": 0.447, "highest_NQR_line_MHz": 0.231}}}, "structure": {"cell": {"a": 3.024, "b": 11.325, "c": 3.249}, "sites": [["Ti", "4i", 0, 0.1414, 0], ["Zn", "2c", 0.5, 0, 0.5], ["B", "4j", 0, 0.2877, 0.5]], "relaxed_in": "r²SCAN", "starting_structure": "a calculated one, made by putting other elements into a structure from the Materials Project or the Crystallography Open Database and relaxing it with the learned potential PET-OMat"}, "ground_state": {"method": "r²SCAN", "program": "dft", "energy_above_hull_meV_per_atom": 8, "magnetic_order": "none"}, "notes_on_the_results": {"notes": ["By Löwdin's projections, B's p orbital along the axis of Vzz holds 0.98 electrons, and the two across it 0.93 each on average. These counts move charge from anions to cations, so they compare only between sites with like neighbours, and to about 0.03 electron. In our tests an imbalance of under 0.2 electron followed the gradient poorly.", "At Ti and Zn, a coarser mesh of k-points may change the gradient by up to a quarter, or by 0.04 × 10²¹ V/m² where it is small.", "Where the asymmetry is near 1, Vzz's sign and axis say little."]}, "run_times": {"this_property": ["r²SCAN single point with electric field gradients (5 atoms, 7,290 k-points): 13 s on 16 vCPUs (AMD EPYC).", "r²SCAN single point with electric field gradients (5 atoms, 3,234 k-points): 17 s on 4 vCPUs (AMD EPYC).", "r²SCAN single point (5 atoms, 1,728 k-points): 13 s on 4 vCPUs (AMD EPYC).", "Together these used 5.5 vCPU-minutes."]}}